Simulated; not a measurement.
{"formula": "TlYHgF6", "space_group": "P312", "property": "refractive index and optical absorption", "method": {"name": "r²SCAN by independent particles, moved to HSE06's gap, without excitons, local fields, phonons or spin–orbit coupling", "program": "dft", "known_error": "In our tests on 54 crystals with direct gaps over 1.2 eV, it missed the refractive index measured below the gap by 3% on average, while Abbe numbers were about a quarter too high, and absorption near the edge was often only half the measured."}, "notes": ["If p, d or f levels of Tl and Hg form a band edge, spin–orbit coupling mixes them, which can shrink the spread between polarisations.", "The onsets rest on HSE06's gap, which is too narrow in such halides, and leave out excitons, which lower a real edge and so take back part of that error. In our tests on five, that gap lay from 1.5 eV under the measured edge of absorption to 0.3 above it.", "In our tests on five halides of Tl or Pb, HSE06's gap with the coupling was 0.4 to 1.0 eV narrower than the measured one.", "The remaining notes are on the crystal's structure and ground state.", "The gap of a halide in r²SCAN is typically 25 to 35% too narrow, by our tests."], "structure": {"cell": {"a": 6.15, "c": 5.44}, "sites": [["Tl", "1a", 0, 0, 0], ["Y", "1d", "1/3", "2/3", 0.5], ["Hg", "1f", "2/3", "1/3", 0.5], ["F", "6l", 0.0161, 0.3835, 0.712]], "relaxed_in": "r²SCAN", "starting_structure": "a calculated one from the Alexandria database"}, "values": {"refractive_index_at_long_wavelengths": 1.6, "electronic_permittivity": 2.55, "refractive_index_at_589_nm": 1.62, "refractive_index_at_589_nm_by_polarisation": {"across c": 1.63, "along c": 1.6}, "birefringence_at_long_wavelengths": 0.028, "birefringence_at_589_nm": 0.028, "abbe_number": 32, "onset_of_direct_absorption_at_1_per_μm_eV": 4.43, "onset_above_band_gap_eV": 0.15, "onset_of_direct_absorption_at_10_per_μm_eV": 4.66, "direct_absorption_at_589_nm_per_μm": 0, "efficiency_of_an_ideal_solar_cell_0.5_μm_thick_by_direct_absorption_percent": 0.0}, "ground_state": {"method": "r²SCAN", "program": "dft", "energy_above_hull_meV_per_atom": 124, "magnetic_order": "none"}, "notes_on_the_results": {"notes": ["Every transition is moved up by 0.89 eV, which makes the least direct gap 4.42 eV, as in HSE06. The band gap in HSE06 is 4.28 eV, and without phonons nothing is absorbed between the two.", "The transition across r²SCAN's least direct gap, at A, is allowed: its Kane energy 2|p|²/m is 1.12 eV, as a mean over polarisations (0.00 across c and 3.4 along c).", "Some polarisation reaches 1 per μm at 4.42 eV, and at 4.59 eV all of them do, a spread of 0.17 eV. By axis, it is first reached at 4.59 eV across c and 4.42 eV along c.", "Up to 11 eV, the mean ε₂, smoothed by 0.1 eV, has peaks of 1.6 at 4.8 eV, 0.28 at 5.7 eV and 3.2 at 8.2 eV."]}, "run_times": {"this_property": ["HSE06 single point with band energies (9 atoms, 36 k-points, bands at 4 k-points): 27 s on 16 vCPUs (Intel Xeon).", "r²SCAN single point with independent-particle optics (9 atoms, 5×5×5 k-mesh, 83 bands, k·p interpolation between the k-points): 52 s on 4 vCPUs (Intel Xeon).", "r²SCAN single point with independent-particle optics (9 atoms, 5×5×5 k-mesh, 1 k-point for the optics, 24 empty bands): 20 s on 4 vCPUs (Intel Xeon).", "Together these used 12 vCPU-minutes."]}}